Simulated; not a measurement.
{"formula": "CaWO4", "space_group": "I4_1/a", "property": "surface energy and band edges", "of": {"face": "(0 0 1)", "termination": "2 O, with CaW at 0.98 Å beneath it as cut"}, "method": {"name": "r²SCAN on a slab, with HSE06 for the band edges that are marked so", "program": "dft", "known_error": "In our tests on ten faces, ionisation energies were on average 0.4 eV off in HSE06 and 0.8 in r²SCAN, and up to 1.1 and 1.7 too low (MgO), and seven faces' affinities 0.3 and 0.4 eV off on average, and up to 0.9 and 1.2; the surface energy is untested."}, "notes": ["The cut breaks 14.6 Ca–O (2.44 Å) bonds per nm², for the two new faces together.", "The slab is bare and stoichiometric. A learned potential (PET-OMat) chose its cut and starting positions, from which r²SCAN relaxed it, with its middle held. A reconstruction may have been missed.", "The values leave out spin–orbit coupling.", "The remaining notes are on the crystal's structure and ground state.", "In a wide-gap oxide of Ti, V, Nb, Ta, Mo or W, the gap in r²SCAN is typically 0 to 15% below the measured edge of absorption, by our tests."], "structure": {"origin_choice": 2, "cell": {"a": 5.243, "c": 11.342}, "sites": [["Ca", "4a", 0, 0.25, 0.125], ["W", "4b", 0, 0.25, 0.625], ["O", "16f", 0.1533, 0.0086, 0.711]], "relaxed_in": "r²SCAN", "starting_structure": "a measured one from the Crystallography Open Database", "slab": {"atoms": 36, "thickness_A": 17.0, "surface_cell": {"a": 5.24, "b": 5.24, "gamma": 90.0}}}, "values": {"surface_energy_J_per_m2": 0.59, "ionisation_energy_eV": 7.93, "electron_affinity_eV": 3.32, "ionisation_energy_hse06_eV": 8.69, "electron_affinity_hse06_eV": 2.98, "gap_at_face_eV": 4.6, "tensile_surface_stress_averaged_over_directions_N_per_m": 1.1, "outer_atoms_move_out_from_slab_middle_A": {"O": -0.05}}, "ground_state": {"method": "r²SCAN", "program": "dft", "energy_above_hull_meV_per_atom": 0, "magnetic_order": "none"}, "notes_on_the_results": {"notes": ["The remaining notes are on the crystal's structure and ground state.", "An estimate puts this formula's other structure higher. It rests on a stored DFT result in the DFT code's r²SCAN+rVV10, shifted by a fit to the scale of the DFT code's r²SCAN. Only the shift depends on a structure that a learned potential relaxed."]}, "run_times": {"this_property": ["The learned potential PET-OMat, first guess at the structure, which DFT may not use (12 atoms): 8 s on 4 vCPUs (AMD EPYC).", "The learned potential PET-OMat, screening and relaxations of candidate slabs, 3 runs (at most 128 atoms): from 1.9 min (1 face) to 12 min (12 faces) on 16 vCPUs (AMD EPYC), summing to 17 min.", "r²SCAN relaxation in a fixed cell, 8 runs (cell with vacuum): from 13 s (24 atoms, 16 k-points, 6 steps) to 33 s (60 atoms, 12 k-points, 6 steps) on 16 vCPUs (AMD EPYC), summing to 2.8 min.", "r²SCAN single point, 7 runs: from 10 s (12 atoms, 80 k-points) to 22 s (36 atoms, 6 k-points, cell with vacuum) on 4 vCPUs (AMD EPYC), summing to 1.8 min.", "r²SCAN single point, 8 runs (cell with vacuum): from 12 s (36 atoms, 12 k-points) to 28 s (72 atoms, 9 k-points) on 16 vCPUs (AMD EPYC), summing to 2.3 min.", "r²SCAN single point with band energies, 4 runs (cell with vacuum): from 33 s (36 atoms, 16 k-points, bands at 38 k-points) to 52 s (72 atoms, 9 k-points, bands at 20 k-points) on 16 vCPUs (AMD EPYC), summing to 2.8 min.", "r²SCAN single point with band energies, 2 runs (12 atoms, bands at 1 k-point): 5 s (4×4×4 k-mesh) and 6 s (32 k-points) on 4 vCPUs (AMD EPYC).", "HSE06 single point with band energies (12 atoms, 32 k-points, bands at 1 k-point): 11 s on 16 vCPUs (AMD EPYC).", "HSE06 single point, 4 runs (cell with vacuum): from 1.9 min (24 atoms, 9 k-points) to 17 min (48 atoms, 4 k-points) on 16 vCPUs (AMD EPYC), summing to 26 min.", "Together these used 14 vCPU-hours.", "These runs were for 4 cuts of its faces together."]}}